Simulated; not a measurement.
{"formula": "NdB4", "space_group": "P4/mbm", "property": "Seebeck coefficient against doping and temperature", "of": {"carriers": "holes"}, "method": {"name": "Boltzmann equation at a constant relaxation time, on r²SCAN's bands with spin–orbit coupling", "program": "VASP 6.6.1 and BoltzTraP2 26.3.1", "known_error": "In our tests on six undoped semimetals at 300 K, it had the wrong sign in four, and missed the measured coefficients by 9 to 177 μV/K. In later tests with our DFT code on ScAs and WSi₂, whose bands overlap by over 1 eV, it had the right signs, and missed their small coefficients by up to 7 μV/K. Our only test on a doped crystal whose bands overlap by over 0.1 eV in r²SCAN was Cu₃SbSe₄, which is really a semiconductor, and there it missed measured coefficients by up to 340 μV/K."}, "notes": ["The bands are VASP's, with its own PAW files, since our DFT code can't give spin–orbit coupling with the PAW files that we made to hold 4f in the core. So their gap without the coupling can differ from the ground state's.", "Each mass is that of one parabolic band with as many holes and the same conductivity or Seebeck coefficient. Those are of the holes alone, and count the undoped crystal's own among them.", "The values without an axis are for grains of all orientations side by side.", "While one sign of carrier conducts, the coefficient depends on how the relaxation time changes with energy, and not on its length. The second set of values has scattering in proportion to the density of states, which in doped crystals missed measurements by more, nearly always falling short, and sometimes had the wrong sign. Among undoped semimetals it had the measured sign in CoSi, NbP, NbAs, TaAs and ScAs, but on r²SCAN's bands not in Fe₂VAl.", "Doping only moves the Fermi level in the static crystal's bands, which is crude at 10²¹ per cm³. Phonon drag and polarons are left out, and whether the crystal can be so doped or so heated isn't calculated.", "The remaining notes are on the crystal's structure and ground state.", "Nd is calculated as trivalent, with its 4f electrons held in the core, so their moment and levels are left out. Its PAW file is pslibrary's, regenerated with an added f projector that was set by agreement with VASP."], "caution": "Some of these results are doubtful; see the notes after them.", "values": {"seebeck_coefficient_microvolt_per_K": null}, "structure": {"cell": {"a": 7.239, "c": 4.12}, "sites": [["Nd", "4g", 0.1824, 0.6824, 0], ["B", "4e", 0, 0, 0.2051], ["B", "4h", 0.4117, 0.9117, 0.5], ["B", "8j", 0.0388, 0.1737, 0.5]], "relaxed_in": "r²SCAN", "starting_structure": "a measured one from the Crystallography Open Database"}, "ground_state": {"method": "r²SCAN", "program": "our DFT code", "energy_above_hull_meV_per_atom": 0, "magnetic_order_without_4f_moments": "none"}, "notes_on_the_results": {"notes": ["The interpolation misses further points by about 17 meV, which is more than our check allows. So the figures are only a guide, and aren't counted as this crystal's values.", "The undoped crystal's own electrons and holes change the coefficient by 10 μV/K or more up to 10²¹ per cm³ at 300 K, up to 10²¹ at 600 K and up to 10²¹ at 900 K, and the second set's often at heavier doping and lower temperature too. Those values hang on the overlap, and on giving electrons and holes the same relaxation time. r²SCAN can close a real gap.", "The bands have an overlap of 0.83 eV, against an overlap of 0.79 eV without spin–orbit coupling. A narrow gap or an overlap can change much with the method, and these results with it. The 4f electrons of Nd are held in the core. That leaves out their moments, which would scatter the carriers, and their levels, which may lie in the gap and trap them.", "Within 0.3 eV of their top, the valence bands have maxima at a point near k = (0, 0, 0.27) (2 valleys), at a point near k = (0, 0, 0.27) (2 valleys, 0.03 eV lower) and at a point near k = (0.22, 0.22, 0.15) (8 valleys, 0.25 eV lower). Here k is in the reciprocal axes of the conventional cell. Valleys with a barrier of under 15 meV between them count as one.", "BoltzTraP2 interpolated the bands from 672 k-points that symmetry leaves distinct, and misses further points in and around the overlap by about 17 meV.", "If the real crystal has a gap, even HSE06 may leave it too narrow or closed, since the structure was relaxed without one, which can move the bonds that set it.", "The undoped values hang on the overlap, and the coefficient above all on the assumption that electrons and holes have the same relaxation time. At 300, 600 and 900 K the two sets disagree even in its sign, so the bands alone don't settle it.", "The highest power factor is sought among the dopings of 10¹⁷ to 10²¹ per cm³ that give the coefficient the carriers' own sign, and leave the Fermi level within 0.5 eV of the overlap. At 300, 600 and 900 K it is still rising at one of those limits. At 300, 600 and 900 K its coefficient is under 100 μV/K in size, so the carriers' own conduction of heat would leave a poor thermoelectric."]}, "run_times": {"this_property": ["VASP, r²SCAN single point, 2 runs (20 atoms): 55 s (24 k-points, light settings) and 4.4 min (216 k-points) on 4 vCPUs (AMD EPYC).", "VASP, r²SCAN single point with band energies (20 atoms, 192 k-points, bands at 77 k-points): 3.9 min on 16 vCPUs (AMD EPYC).", "VASP, r²SCAN+SOC single point with band energies, 4 runs (20 atoms, 224 k-points): from 22 min (bands at 30 k-points) to 46 min (bands at 249 k-points) on 16 vCPUs (AMD EPYC), summing to 2.5 h.", "BoltzTraP2, band interpolation and Boltzmann transport (20 atoms, 8 bands, 672 irreducible k-points): 24 s on 4 vCPUs (AMD EPYC).", "BoltzTraP2, band interpolation and search for valleys (20 atoms, 8 bands, 672 irreducible k-points): 21 s on 4 vCPUs (AMD EPYC).", "Together these used 41 vCPU-hours."]}}